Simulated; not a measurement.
{"material": "Pm-3m Pd₃Sn(111) on P6₃/mmc Re(0001)", "family": "joints between two conductors", "design": {"substrate": "Re", "film": "Pd3Sn", "fit": 1}, "method": "One abrupt interface between two stoichiometric slabs in vacuum, at 0 K, with the film strained to the substrate. Indices are on the axes of each space group's standard setting. Each crystal was relaxed beforehand in r²SCAN+rVV10 in VASP. The learned potential PET-MAD ranked its faces and endings, and with D3 chose the arrangement, and but for magnetic metals and some other magnets set the film's thinning and inner displacements and each slab's far face, which DFT holds as they are. r²SCAN+rVV10 in our DFT code (PAW, 480 eV, dipole correction) relaxed up to 6 Å on each side of the interface, and the same atoms of each slab alone, for up to three pairs of endings. The values are those of the pair with the highest work of separation less the cost of its two cuts, which is the potential's less what the bare slabs gain in DFT.", "check_against_measurements": {"summary": "The works were compared with published values for 30 pairs. The 6 pairs of solid elements, whose values rest on estimated surface energies, were 0.27 J/m² off (root mean square), but the 24 of a metal on a carbide, nitride or boride, mostly measured as liquid drops and then raised by 28% (the median by which the solid metals' calculated surface energies exceed their liquids' measured surface tensions), were 1.3 J/m² too high on average, and their differences hardly beat predicting none (1.15 against 1.26 J/m²). The work functions of 41 faces, nearly all of elements, were 0.31 eV off, and 0.11 eV too low on average. Works between other compounds, and the distance, are unchecked. About a fifth of the library was added after this comparison: most of its magnets, ordered alloys and semimetals, every crystal of over 24 atoms, and those with Pr, Nd or a noble gas.", "properties": {"work of separation": {"bar": "missed, with an error in a change of 1.18 J/m², against a bar of 0.45 and 1.44 for predicting no change", "least_change_taken_as_resolved": "1.45 J/m²"}, "contact potential": {"bar": "missed, with an error in a change of 0.41 eV, against a bar of 0.30 and 0.82 for predicting no change", "least_change_taken_as_resolved": "0.45 eV"}}}, "warnings": ["Nothing tests how far the two crystals would react in time, or whether this interface could be grown. Other faces, endings or oxygen contents can give very different values."], "substrate": {"formula": "Re", "space_group": "P6_3/mmc", "lattice_lengths_A": [2.751, 2.751, 4.448], "face": "(0001)", "cells_in_the_ending": 1, "outer_planes_before_relaxing": "Re, Re at 2.2 Å", "bare_work_function_eV": 5.09}, "film": {"formula": "Pd3Sn", "space_group": "Pm-3m", "lattice_lengths_A": [3.993, 3.993, 3.993], "face": "(111)", "cells_in_the_ending": 1, "outer_planes_before_relaxing": "Pd₃Sn, Pd₃Sn at 2.3 Å", "on_the_relaxed_bare_face": "each element's outermost atom lies at a depth of 0.0 Å for Sn and 0.0 Å for Pd", "note": "The lattice lengths are the unstrained crystal's, and the bare levels the strained film's.", "bare_work_function_eV": 4.83}, "fit": "1 cell of Pd₃Sn(111) on 4 of Re(0001), with [1-10] along [11-20], in 26.2 Å² and 44 atoms; the film is strained by −2.6% and −2.6% in the plane and +2.3% along its normal", "values": {"work_of_separation_J_per_m2": 4.08, "shortest_distance_across_A": 2.76, "contact_potential_eV": -0.26}, "standard_errors": {}, "definitions": {"work_of_separation_J_per_m2": "The energy to part the interface into two relaxed slabs, with the film still strained.", "shortest_distance_across_A": "The shortest distance between an atom of the substrate and one of the film.", "contact_potential_eV": "The film's work function less the substrate's, on the bare faces that join."}, "search": ["the learned potential PET-MAD, with D3's dispersion, relaxed 32 placings, and has a work of separation of 4.57 J/m² for this one", "Re ends, before relaxing and in one cell of its face, in Re, Re at 2.2 Å", "Pd₃Sn ends, before relaxing and in one cell of its face, in Pd₃Sn, Pd₃Sn at 2.3 Å"], "other_endings": [], "bonding": "shortest distance across 2.76 Å (Pd–Re, the film's atom first); contacts within 1.17 times their covalent radii and 0.7 Å of both atoms' shortest: Pd–Re 34.3 per nm² at 2.76–2.82 Å, Sn–Re 11.4 per nm² at 2.93 Å", "structure": {"cell_A": [[5.502, 0.0, 0.0], [-2.751, 4.765, 0.0], [0.0, 0.0, 35.84]], "symbols": "Re Re Re Re Re Re Re Re Re Re Re Re Re Re Re Re Re Re Re Re Re Re Re Re Pd Pd Pd Sn Pd Pd Pd Sn Pd Pd Pd Sn Pd Pd Pd Sn Pd Pd Pd Sn", "substrate_atoms": 24, "positions_from_the_learned_potential_A": [[-0.0, 1.59, 6.53], [1.38, 0.79, 8.65], [0.0, 1.59, 10.91], [1.38, 0.79, 13.11], [0.01, 1.59, 15.38], [1.38, 0.79, 17.52], [-1.38, 3.97, 6.53], [-0.0, 3.18, 8.65], [-1.38, 3.97, 10.91], [0.0, 3.18, 13.12], [-1.37, 3.97, 15.37], [0.0, 3.17, 17.52], [2.75, 1.59, 6.53], [4.13, 0.79, 8.65], [2.75, 1.59, 10.91], [4.13, 0.79, 13.13], [2.75, 1.59, 15.38], [4.13, 0.79, 17.51], [1.38, 3.97, 6.53], [2.75, 3.18, 8.65], [1.38, 3.97, 10.91], [2.75, 3.18, 13.12], [1.38, 3.97, 15.38], [2.75, 3.17, 17.52], [-0.0, 4.76, 29.16], [2.75, 4.76, 29.16], [4.13, 2.37, 29.17], [1.37, 2.38, 29.31], [0.01, 1.59, 26.87], [2.74, 1.59, 26.87], [1.38, 3.96, 26.87], [-1.38, 3.96, 26.89], [2.75, 3.17, 24.54], [-0.0, 3.17, 24.54], [1.38, 0.79, 24.54], [4.13, 0.79, 24.54], [0.0, 4.76, 22.19], [2.75, 4.76, 22.19], [4.13, 2.37, 22.19], [1.38, 2.38, 22.2], [-0.01, 1.58, 19.81], [2.76, 1.58, 19.81], [1.38, 3.98, 19.81], [-1.37, 3.97, 19.93]], "relaxed_positions_A": [[-0.0, 1.59, 6.53], [1.38, 0.79, 8.65], [0.0, 1.59, 10.91], [1.38, 0.79, 13.06], [0.0, 1.59, 15.38], [1.38, 0.8, 17.48], [-1.38, 3.97, 6.53], [0.0, 3.18, 8.65], [-1.38, 3.97, 10.91], [0.0, 3.18, 13.07], [-1.37, 3.97, 15.37], [0.02, 3.17, 17.48], [2.75, 1.59, 6.53], [4.13, 0.79, 8.65], [2.75, 1.59, 10.91], [4.13, 0.79, 13.06], [2.74, 1.59, 15.38], [4.13, 0.79, 17.55], [1.38, 3.97, 6.53], [2.75, 3.18, 8.65], [1.38, 3.97, 10.91], [2.75, 3.17, 13.06], [1.38, 3.97, 15.38], [2.74, 3.16, 17.48], [0.02, 4.75, 29.19], [2.77, 4.75, 29.18], [4.14, 2.37, 29.19], [1.39, 2.37, 29.33], [0.02, 1.58, 26.89], [2.76, 1.58, 26.89], [1.39, 3.95, 26.89], [-1.36, 3.96, 26.91], [2.77, 3.16, 24.56], [0.02, 3.16, 24.56], [1.39, 0.78, 24.56], [4.14, 0.78, 24.56], [0.02, 4.75, 22.2], [2.77, 4.75, 22.2], [4.15, 2.37, 22.2], [1.39, 2.37, 22.24], [0.0, 1.58, 19.81], [2.77, 1.58, 19.81], [1.39, 3.97, 19.81], [-1.37, 3.96, 19.93]], "largest_force_eV_per_A": 0.056}, "run_times": ["structure search with the learned potential PET-MAD and D3 (44 atoms): 78 s on 16 vCPUs (Intel Xeon).", "r²SCAN+rVV10 relaxation of a slab in our DFT code, 3 runs (20 to 44 atoms): 50 to 128 s each on 16 vCPUs (AMD EPYC, Intel Xeon).", "r²SCAN+rVV10 single point of a slab in our DFT code, 3 runs (20 to 44 atoms): 24 to 114 s each on 16 vCPUs (AMD EPYC)."]}